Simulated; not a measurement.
{"formula": "YGaNpO6", "space_group": "P-31c", "property": "magnetic ground state among collinear orders", "method": {"name": "r²SCAN", "program": "dft", "known_error": "On compounds of Ce, Yb and the actinides in our tests, it told rightly whether a magnet has a net moment or is an antiferromagnet in 29 of 41, and gave moments to 30 of 43 that have no magnetic order."}, "notes": ["The moments are spins alone, and a site's is that within a sphere whose radius is about 0.4 of its atom's shortest bond.", "The values with spin–orbit coupling rest on a further run, with no atom moved and the spins started along c. All the others leave it out. A small change in an actinide's spin doesn't show that the coupling matters little.", "A partly filled 5f shell has several states in r²SCAN, and a calculation can end in one that is up to 0.1 eV per atom above the lowest, with another gap and another ranking of the magnetic orders.", "The moments on neptunium are the spins alone, without the orbital moment, which opposes the spin and is usually as large or larger. The real moments on neptunium, and their order, may be quite different, or they may vanish.", "r²SCAN puts the filled 5f levels of neptunium too high and the empty ones too low, so the real gap may be much wider than r²SCAN's, as it was by 1.5 to 2 eV in our tests of three dioxides.", "With spin–orbit coupling a gap in r²SCAN is usually too narrow, so it needn't be nearer the real one than the gap without."], "caution": "Some of these results are doubtful; see the notes after them.", "values": {"magnetic_order": "ferromagnetic", "kind_of_order_is_decided_in_this_method": false, "net_moment_μB_per_formula_unit": 1.0, "magnetisation_T": 0.099, "site_moments_μB": {"Np": 1.03, "O": -0.04}, "with_spin_orbit": {"sizes_of_spin_moments_μB": {"Np": 0.95}, "net_spin_moment_μB_per_formula_unit": 0.95}, "without_it_on_the_same_k_points": {"sizes_of_spin_moments_μB": {"Np": 1.03}, "net_spin_moment_μB_per_formula_unit": 1.0}, "list_of_orders": [{"order": "parallel spins", "energy_meV_per_magnetic_atom": 0}, {"order": "spins opposed in none of the Np–Np pairs at 5.26 Å and half at 5.78 Å", "energy_meV_per_magnetic_atom": 0.0}, {"order": "spins opposed in none of the Np–Np pairs at 5.26 Å and all at 5.78 Å", "energy_meV_per_magnetic_atom": 0.1}, {"order": "spins opposed in 2/3 of the Np–Np pairs at 5.26 Å and 1/3 at 5.78 Å", "energy_meV_per_magnetic_atom": 0.4}]}, "structure": {"cell": {"a": 5.26, "c": 9.837}, "sites": [["Y", "2b", 0, 0, 0], ["Ga", "2c", "1/3", "2/3", 0.25], ["Np", "2d", "2/3", "1/3", 0.25], ["O", "12i", 0.01, 0.3567, 0.1379]], "relaxed_in": "r²SCAN", "starting_structure": "a calculated one from the Alexandria database"}, "ground_state": {"method": "r²SCAN", "program": "dft", "energy_above_hull_meV_per_atom": 53}, "notes_on_the_results": {"notes": ["By their coarse meshes of k-points, the list's energies can be several meV off.", "The lowest orders that were compared lie within 1 meV per magnetic atom of each other, so in this method the crystal would order only below about 10 K, if at all, unless other pairs of spins couple more strongly.", "The magnetic order is undecided, since the lowest states are too close to rank with confidence. One of them has opposed spins and no net moment, and the values are for another.", "This is the lowest state found from seven collinear starts. The list's distances and energies, per Np, are from rougher runs with fewer k-points, on the structure relaxed from parallel spins. In the rougher runs, an opposed order at +0.4 meV per Np has a gap in r²SCAN that is 0.06 eV wider than parallel spins'. The list leaves out further states, from +0.5 up."]}}